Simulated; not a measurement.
{"formula": "PdH", "space_group": "Fm-3m", "property": "orbital make-up of the electronic states", "method": {"name": "r²SCAN, with Löwdin's projections of the states", "program": "our DFT code", "known_error": "In our tests on 61 crystals, our DFT code and VASP agreed within 0.05 eV on a centre and 1 point on a share nine times in ten, but another choice of orbitals often changes a share by 10 to 60% of itself, and typically moves a centre by 0.1 eV, or by 0.3 for an early metal's d and 0.7 for a metal's p."}, "notes": ["Our DFT code projects the states on free atoms' orbitals, made orthogonal by Löwdin's method, and our own script averages over energy, so counts and shares are approximate.", "A shell's centre is the mean energy of the middle 80% of its filled states, over all its element's atoms, and its marks are the means around their 10% and 90% points. Its count includes its share of the bonds, so a formally empty shell has one too.", "Energies are from the Fermi level, and states are counted down to −12 eV. A shell may have gaps between its marks, so its centre is a mean and needn't be a level. Weight in a distant band can pull a mark far out, and the centre too.", "Densities of states are of both spins, and are converged to about 5%, except beside narrow peaks and in dips. Those at the Fermi level are averaged over about 0.1 eV, so beside a steep edge they take in its tail.", "The rest of the states lies in shells that aren't named, such as most elements' outer s, or in no orbital, as between the atoms. Most metals' empty p shells aren't projected on, so their neighbours' counts and shares take in part of that weight.", "The remaining notes are on the crystal's structure and ground state.", "A real form can lie above another if it is made at high pressure or temperature. DFT can also misrank two forms, as r²SCAN puts rutile above anatase, and hcp Co above bcc.", "The competing phase PdH in space group F-43m has its ions in tetrahedra, and isn't the usual form, which is rock salt."], "values": {"filled_shells": {"Pd 4d": {"electrons_per_atom": 9.4, "centre_eV": -2.8, "lower_mark_eV": -5.6, "upper_mark_eV": -0.9}, "H 1s": {"electrons_per_atom": 1.1, "centre_eV": -7.23, "lower_mark_eV": -8.6, "upper_mark_eV": -3.3}}, "states_at_the_fermi_level_per_eV_per_atom": 0.22, "mean_states_per_eV_per_atom_in_ranges_from_the_fermi_level": {"−1.5 to 0 eV": 0.77, "−0.3 to 0 eV": 0.24, "0 to 0.3 eV": 0.22, "0 to 1.5 eV": 0.18}, "shares_at_the_fermi_level_percent": {"Pd 4d": 67, "H 1s": 20, "the rest": 13}, "states_at_the_fermi_level_per_eV_per_atom_of_its_element": {"Pd 4d": 0.3, "H 1s": 0.088}}, "structure": {"cell": {"a": 4.101}, "sites": [["Pd", "4a", 0, 0, 0], ["H", "4b", 0.5, 0.5, 0.5]], "relaxed_in": "r²SCAN", "starting_structure": "a measured one from the Crystallography Open Database"}, "ground_state": {"method": "r²SCAN", "program": "our DFT code", "energy_above_hull_meV_per_atom": 51, "magnetic_order": "none"}, "notes_on_the_results": {"notes": ["Within 1.5 eV of the Fermi level the density of states, per eV and atom and averaged over about 0.1 eV, is highest (1.62) at −1.00 eV. Within 1.5 eV of the Fermi level it is lowest (0.15) at the upper end of that range.", "The remaining notes are on the crystal's structure and ground state.", "The crystal lies 51 meV per atom above another structure of this formula, one from OQMD in space group F-43m."]}, "run_times": {"this_property": ["Our DFT code, r²SCAN single point with density of states (2 atoms, 15×15×15 k-mesh, 28×28×28 k-mesh for the density of states): 5 s on 4 vCPUs (AMD EPYC)."]}}